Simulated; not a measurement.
{"formula": "Mg3CdTe4", "space_group": "P-4m2", "property": "shifts of the vibrations at Γ with pressure", "method": {"name": "harmonic modes at Γ, from force constants by displacements in r²SCAN+rVV10, in cells with 2% less and more volume, with the shape and atoms relaxed", "program": "The DFT code, with our own scripts for the modes and their slopes", "known_error": "In our tests on 14 insulators without moments, half of 62 measured slopes, all under 10 cm⁻¹ per GPa, were met within 0.4, and nine in ten within 1.1."}, "notes": ["A Grüneisen parameter is −d ln ν/d ln V, and a slope is that times the frequency over the bulk modulus, both at zero pressure and 0 K.", "Under 50 cm⁻¹ neither a Grüneisen parameter nor a slope counts as a value, since a small error in the forces can change them much.", "In our tests, two codes' Grüneisen parameters differed by up to 0.15 for lines above 170 cm⁻¹, and mostly by up to 0.4 for those from 90 to 150, and none under 90 was compared. For a line near 90 cm⁻¹ that pressure softens fast, they were −5.9 and −4.4.", "Polar modes are taken at their transverse frequencies.", "The values leave out spin–orbit coupling.", "The remaining notes are on the crystal's structure and ground state.", "The gap in r²SCAN+rVV10 is typically 20 to 30% too narrow, by our tests.", "With spin–orbit coupling a gap in r²SCAN+rVV10 is usually too narrow, so it needn't be nearer the real one than the gap without."], "values": {"highest_mode_slope_cm-1_per_GPa": 7.5, "highest_mode_gruneisen_parameter": 1.04, "least_gruneisen_parameter_of_modes_from_50_cm-1": -2.2, "modes": [{"frequency_cm-1": 36, "symmetry": "E", "allowed_in": "Raman and infrared", "gruneisen_parameter": null, "slope_cm-1_per_GPa": null, "kinetic_energy_and_motion": "Te 57%, Cd 37%"}, {"frequency_cm-1": 45, "symmetry": "E", "allowed_in": "Raman and infrared", "gruneisen_parameter": null, "slope_cm-1_per_GPa": null, "kinetic_energy_and_motion": "Te 84%, Mg 16%"}, {"frequency_cm-1": 53, "symmetry": "E", "allowed_in": "Raman and infrared", "gruneisen_parameter": -2.2, "slope_cm-1_per_GPa": -2.9, "kinetic_energy_and_motion": "Te 81%, Mg 17%"}, {"frequency_cm-1": 77, "symmetry": "B2", "allowed_in": "Raman and infrared", "gruneisen_parameter": 1.2, "slope_cm-1_per_GPa": 2.3, "kinetic_energy_and_motion": "Te 72%, Cd 24%"}, {"frequency_cm-1": 88, "symmetry": "A1", "allowed_in": "Raman", "gruneisen_parameter": 1.2, "slope_cm-1_per_GPa": 2.8, "kinetic_energy_and_motion": "Te 91%"}, {"frequency_cm-1": 125, "symmetry": "A1", "allowed_in": "Raman", "gruneisen_parameter": 1.2, "slope_cm-1_per_GPa": 3.9, "kinetic_energy_and_motion": "Te 100%"}, {"frequency_cm-1": 142, "symmetry": "E", "allowed_in": "Raman and infrared", "gruneisen_parameter": 1.8, "slope_cm-1_per_GPa": 6.4, "kinetic_energy_and_motion": "Te 55%, Cd 44%; stretches Cd–Te"}, {"frequency_cm-1": 150, "symmetry": "B2", "allowed_in": "Raman and infrared", "gruneisen_parameter": 1.3, "slope_cm-1_per_GPa": 4.9, "kinetic_energy_and_motion": "Cd 59%, Te 39%; stretches Cd–Te"}, {"frequency_cm-1": 234, "symmetry": "E", "allowed_in": "Raman and infrared", "gruneisen_parameter": 1.9, "slope_cm-1_per_GPa": 11.2, "kinetic_energy_and_motion": "Mg 83%, Te 17%; stretches Mg–Te"}, {"frequency_cm-1": 238, "symmetry": "E", "allowed_in": "Raman and infrared", "gruneisen_parameter": 1.73, "slope_cm-1_per_GPa": 10.4, "kinetic_energy_and_motion": "Mg 84%, Te 16%; stretches Mg–Te"}, {"frequency_cm-1": 245, "symmetry": "E", "allowed_in": "Raman and infrared", "gruneisen_parameter": 1.69, "slope_cm-1_per_GPa": 10.4, "kinetic_energy_and_motion": "Mg 84%, Te 16%; stretches Mg–Te"}, {"frequency_cm-1": 251, "symmetry": "B2", "allowed_in": "Raman and infrared", "gruneisen_parameter": 1.37, "slope_cm-1_per_GPa": 8.7, "kinetic_energy_and_motion": "Mg 87%; stretches Mg–Te"}, {"frequency_cm-1": 285, "symmetry": "B2", "allowed_in": "Raman and infrared", "gruneisen_parameter": 1.02, "slope_cm-1_per_GPa": 7.3, "kinetic_energy_and_motion": "Mg 97%; stretches Mg–Te"}, {"frequency_cm-1": 286, "symmetry": "A1", "allowed_in": "Raman", "gruneisen_parameter": 1.04, "slope_cm-1_per_GPa": 7.5, "kinetic_energy_and_motion": "Mg 91%; stretches Mg–Te"}], "bulk_modulus_GPa": 40, "percent_change_of_axes_for_1_percent_of_volume": {"a": 0.33, "c": 0.34}}, "structure": {"cell": {"a": 4.571, "c": 12.894}, "sites": [["Mg", "1a", 0, 0, 0], ["Mg", "2f", 0.5, 0.5, 0.2484], ["Cd", "1d", 0, 0, 0.5], ["Te", "2g", 0, 0.5, 0.1243], ["Te", "2g", 0, 0.5, 0.6285]], "relaxed_in": "r²SCAN+rVV10", "starting_structure": "a calculated one, made by putting other elements into a structure from the Materials Project or the Crystallography Open Database and relaxing it with the learned potential PET-OMat"}, "ground_state": {"method": "r²SCAN+rVV10", "program": "dft", "energy_above_hull_meV_per_atom": 2, "magnetic_order": "none"}, "notes_on_the_results": {"notes": ["A separate calculation of its harmonic spectrum, by frozen waves, found no imaginary mode at its own wavevectors."]}, "run_times": {"this_property": ["r²SCAN+rVV10 relaxation in a fixed cell, 5 runs (8 atoms, 128 k-points): from 9 s (2 steps) to 13 s (3 steps) on 16 vCPUs, summing to 53 s.", "r²SCAN+rVV10 finite-difference Γ-point phonons with their ground state, 3 runs (8 atoms, 72 k-points): 40 to 50 s each on 16 vCPUs (AMD EPYC), summing to 2.2 min.", "Together these used 50 vCPU-minutes."]}}